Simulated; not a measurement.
{"formula": "C6H4B2Cl6N2Se", "space_group": "C2/c", "property": "orbital make-up of the electronic states", "method": {"name": "r²SCAN+rVV10, with Löwdin's projections of the states", "program": "our DFT code", "known_error": "In our tests on 61 crystals, our DFT code and VASP agreed within 0.05 eV on a centre and 1 point on a share nine times in ten, but another choice of orbitals often changes a share by 10 to 60% of itself, and typically moves a centre by 0.1 eV, or by 0.3 for an early metal's d and 0.7 for a metal's p."}, "notes": ["Our DFT code projects the states on free atoms' orbitals, made orthogonal by Löwdin's method, and our own script averages over energy, so counts and shares are approximate.", "A shell's centre is the mean energy of the middle 80% of its filled states, over all its element's atoms, and its marks are the means around their 10% and 90% points. Its count includes its share of the bonds, so a formally empty shell has one too.", "Energies are from the valence-band top, and states are counted down to −12 eV. A shell may have gaps between its marks, so its centre is a mean and needn't be a level. Weight in a distant band can pull a mark far out, and the centre too.", "The shares of the highest filled and the lowest empty state are means over any states that are degenerate with them. Those within 0.3 eV can differ, since a flatter band nearby can outweigh that state.", "The rest of the states lies in shells that aren't named, such as most elements' outer s, or in no orbital, as between the atoms.", "These states are calculated without spin–orbit coupling, which would split Se 4p."], "caution": "Some of these results are doubtful; see the notes after them.", "structure": {"cell": {"a": 14.785, "b": 11.491, "c": 9.764, "beta": 127.17}, "sites": [["C", "8f", 0.0392, 0.0078, 0.2305], ["C", "8f", 0.0399, 0.1988, 0.7308], ["C", "8f", 0.0791, 0.0932, 0.7105], ["H", "8f", 0.0681, 0.0905, 0.2163], ["H", "8f", 0.1387, 0.0932, 0.6809], ["B", "8f", 0.1545, 0.3445, 0.6815], ["N", "8f", 0.0696, 0.306, 0.7181], ["Se", "4e", 0, 0.5791, 0.25], ["Cl", "8f", 0.1031, 0.2958, 0.4673], ["Cl", "8f", 0.1548, 0.493, 0.194], ["Cl", "8f", 0.2033, 0.2123, 0.1496]], "relaxed_in": "r²SCAN+rVV10", "starting_structure": "a measured one from the Crystallography Open Database"}, "values": {"filled_shells": {"C 2p": {"electrons_per_atom": 2.8, "centre_eV": -4.59, "lower_mark_eV": -9.5, "upper_mark_eV": -0.5}, "H 1s": {"electrons_per_atom": 0.7, "centre_eV": -5.19, "lower_mark_eV": -9.3, "upper_mark_eV": -2.9}, "B 2p": {"electrons_per_atom": 1.3, "centre_eV": -4.5, "lower_mark_eV": -8.2, "upper_mark_eV": -3.2}, "N 2p": {"electrons_per_atom": 3.5, "centre_eV": -5.62, "lower_mark_eV": -10.1, "upper_mark_eV": -1.6}, "Se 4p": {"electrons_per_atom": 3.0, "centre_eV": -3.71, "lower_mark_eV": -7.2, "upper_mark_eV": -0.5}, "Cl 3p": {"electrons_per_atom": 5.3, "centre_eV": -1.88, "lower_mark_eV": -4.7, "upper_mark_eV": -0.6}}, "shares_within_0.3_eV_of_the_valence_band_top_percent": {"C 2p": 57, "Cl 3p": 25, "N 2p": 11, "Se 4p": 6, "the rest": 1}, "shares_within_0.3_eV_of_the_conduction_band_bottom_percent": {"N 2p": 34, "C 2p": 32, "Se 4p": 25, "Cl 3p": 6, "B 2p": 1, "the rest": 2}, "shares_of_the_highest_filled_state_percent": {"C 2p": 70, "N 2p": 16, "Cl 3p": 14, "the rest": 1}, "shares_of_the_lowest_empty_state_percent": {"N 2p": 35, "C 2p": 33, "Se 4p": 24, "Cl 3p": 6, "B 2p": 1, "the rest": 2}}, "ground_state": {"method": "r²SCAN+rVV10", "program": "our DFT code", "energy_above_hull_meV_per_atom": 192, "magnetic_order": "none"}, "notes_on_the_results": {"notes": ["What a shell has below the lowest energy that is counted, as in the 2s bands of N, O and F, is left out, so its count can be short. That limit may run through a band here, so the marks and centres of N 2p may depend on it.", "The remaining notes are on the crystal's structure and ground state.", "In our tests on crystals of molecules, so narrow a gap in r²SCAN+rVV10 was typically 25 to 40% narrower than HSE06's, which may itself be too narrow."]}, "run_times": {"this_property": ["Our DFT code, r²SCAN+rVV10 single point with density of states (42 atoms, 36 k-points, 7×7×7 k-mesh for the density of states): 2.3 min on 16 vCPUs (Intel Xeon)."]}}